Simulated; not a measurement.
{"step": "CCCHCC* → CCHCC* + C*", "face": "θ-CuAl₂(101)", "about": "Part of a network of reactions for the thermal atomic layer deposition of CuAl2 on itself. The slab was cut from the crystal at rev-vdW-DF2's lattice (a = 6.044, c = 4.870 Å), and is 6.3 Å thick, with its lowest 42% of atoms held and Al and Cu outermost. In rev-vdW-DF2 its surface energy is 20% above that of the lowest face that was tried, (001), at chemical potentials midway between those of the film's equilibria with its two neighbouring solids. In rev-vdW-DF2's tests of this slab with Cl, CO and an adatom, a finer k-mesh than the energies' moved an energy of adsorption by up to 0.03 eV (2.5%), a wider cell (where the site was the same) by 0.01 eV (1.1%), and more held layers by 0.11 eV (10.4%), where the percentages are of those energies' mean size. By rev-vdW-DF2's static energies this ending would take up more Al even at the film's Al-poor limit, so a lone fragment here binds to a face that would probably be partly covered. The film is taken to be this form of the crystal, though it may grow in another, or be amorphous.", "method": "Plane-wave PAW DFT in our DFT code. rev-vdW-DF2 made the structures and vibrations, from starts that learned potentials proposed, and r²SCAN+rVV10, optB88-vdW and RPBE are single points on those structures. optB88-vdW is close kin to rev-vdW-DF2, so their agreement shows little, and RPBE has no dispersion, so it binds large fragments too weakly. A star marks what is adsorbed. Each fragment is alone in its cell on a clean face, where a film that grows is crowded and rough. Energies are electronic, with no zero-point energy unless they say so. The slab is Al48Cu24, with its lowest 30 atoms held, in a cell of 1.41 nm² by 22.5 Å, with a dipole correction. Its k-mesh is 2×2 shifted for structures and 3×3 shifted for energies, which are extrapolated from a Gaussian smearing of 0.2 eV. Each energy had a search for lower electronic states. rev-vdW-DF2's also tested for a magnet, and the other methods have spin only where it found one. Wavenumbers are with the slab held still, so by the reduced mass the stretch of a bond to one of its atoms is too low, by up to about half where that atom is much the lighter. Reactants and products are each at their lowest found, and apart, from runs that aren't among those timed here. Atoms count as bonded within 1.22 times the sum of their covalent radii plus 0.1 Å, and hollows of different stacking aren't told apart.", "search": "The learned potential PET-MAD began 18 scans and 40 guesses with the bonds half made, and refined the lowest, which it also tried at 24 other places. Another learned potential climbed from 32 copies of the lowest tops. DFT tried 2 of the lowest paths, and a lower one may exist. Moves between sites and conformers are taken to be faster than the step. One calculator jumped between all these structures, which is the likely cause of any warning on its trajectory's energy.", "known_errors": ["Against 15 barriers of small molecules on Ru, Rh, Ir and NiAl, derived from measurements (three are those of functionals that match molecular beams, one of them RPBE), the mean absolute error was 0.41 eV (46% of the mean size) in rev-vdW-DF2, 0.50 (55%) in r²SCAN+rVV10, 0.35 (39%) in optB88-vdW and 0.16 (18%) in RPBE. On average rev-vdW-DF2 put the 7 from the gas 0.56 eV (77%) too low, the 5 splittings on the surface 0.29 eV (31%) too low and the 3 recombinations 0.28 eV (22%) too high. In rev-vdW-DF2, 29 differences between them of over 0.2 eV (0.87 on average) were 58% off, and 86% had the right sign. So rev-vdW-DF2 missed our pass mark (0.2 eV and 25%, with differences under 50% off and 85% right in sign). RPBE met it. Trends between faces are barely tested. No measured case had a halogen, a precursor or a large ligand, or was on Mo or a silicide.", "A random 162 steps were searched again on PET-MAD alone, about three times as hard and from another seed. In rev-vdW-DF2 its top was over 0.1 eV lower (about 14% of a typical barrier) in 24, and that much higher in 11. Only 10 of the lower ones were converged saddles that lead to the products, and those were at most 0.5 eV lower.", "As a test of the program alone, VASP made r²SCAN+rVV10 single points on the same structures for 1099 steps of smaller fragments without spin. Its barriers differed from our DFT code's by a mean 0.004 eV (0.6% of their mean size), and by at most 0.03."], "outcome": "The top is a saddle that was converged on DFT's forces, with a negative curvature along its mode. DFT relaxations from its two sides gave the structures before and after it. Those could stop at 0.05 eV/Å, so either may be a shelf and no true minimum.", "top_above_the_reactants_eV": {"rev-vdW-DF2": 1.74, "r²SCAN+rVV10": 1.88, "optB88-vdW": 1.63, "RPBE": 1.71, "range": "0.25 eV, 14% of their mean size (0.25 eV without RPBE)"}, "reaction_energy_eV": {"rev-vdW-DF2": 0.84, "r²SCAN+rVV10": 0.95, "optB88-vdW": 0.75, "RPBE": 0.96, "range": "0.21 eV, 24% of their mean size (0.20 eV without RPBE)", "signs": "agree"}, "rates": {"about": "By transition-state theory, at kT/h over the highest in free energy of the top and the two sides, with no tunnelling, diffusion or count of equivalent paths. Where two fragments meet, a constant is per site, and is to be multiplied by both coverages. The adsorbate's atoms vibrate harmonically on a rigid slab, with imaginary modes and those under 50 cm⁻¹ raised to that, which understates the entropy of what is loosely bound.", "°C": [200, 300, 400], "forward": {"rev-vdW-DF2_zero_point_change_to_the_top_eV": -0.06, "rev-vdW-DF2_prefactor_over_the_top_at_300_°C_per_s": "4.9e+12", "log10_rate_constant_per_s": {"rev-vdW-DF2": [-5.2, -2.1, 0.2], "r²SCAN+rVV10": [-6.7, -3.2, -0.8], "optB88-vdW": [-4.1, -1.1, 1.0], "RPBE": [-4.9, -1.8, 0.4], "range": [2.6, 2.1, 1.8], "range_without_RPBE": [2.6, 2.1, 1.8]}}, "backward": {"rev-vdW-DF2_zero_point_change_to_the_top_eV": -0.03, "rev-vdW-DF2_prefactor_over_the_top_at_300_°C_per_s": "2.5e+13", "log10_rate_constant_per_s": {"rev-vdW-DF2": [4.0, 5.7, 6.9], "r²SCAN+rVV10": [3.8, 5.5, 6.8], "optB88-vdW": [4.2, 5.9, 7.1], "RPBE": [5.7, 7.1, 8.1], "range": [1.9, 1.6, 1.3], "range_without_RPBE": [0.4, 0.4, 0.3]}}}, "in_rev-vdW-DF2": {"apart": {"CCCHCC*": "C to 2 Al and 1 Cu; C to 1 Al and 1 Cu; C to 3 Al", "C*": "C to 4 Al and 1 Cu", "CCHCC*": "C to 3 Al; C to 1 Al; C to 1 Cu; C to 2 Al and 1 Cu"}, "along_the_path": {"before": {"eV_against_the_top_on_the_structures_mesh": -1.73, "parting_C5–C6_Å": 1.44, "bonded": "C to 2 Al and 1 Cu; C to 1 Al and 1 Cu; C to 3 Al"}, "top": {"eV_against_the_top_on_the_structures_mesh": 0.0, "parting_C5–C6_Å": 2.45, "bonded": "C to 2 Al and 1 Cu; C to 1 Al and 1 Cu; C to 4 Al"}, "after": {"eV_against_the_top_on_the_structures_mesh": -0.02, "parting_C5–C6_Å": 2.75, "bonded": "C to 2 Al and 1 Cu; C to 1 Al and 1 Cu; C to 4 Al"}}, "at_the_top": {"bonds_to_the_slab_Å": {"C1–Cu(s)": [1.96], "C1–Al(s)": [2.12, 2.32], "C5–Al(s)": [1.95], "C5–Cu(s)": [1.97], "C6–Al(s)": [1.94, 1.95, 1.99, 2.04]}, "own_bonds_Å": {"C1–C2": 1.28, "C2–C3": 1.38, "C3–H4": 1.1, "C3–C5": 1.4}, "bader_charge_e": -4.39, "bader_charges_e": {"C1": -0.87, "C2": -0.33, "C3": 0.06, "H4": 0.07, "C5": -0.8, "C6": -2.52}, "work_function_eV": {"clean": 4.6, "with_it": 4.51}, "d_band_centre_of_the_bonded_atoms_when_clean_eV": -3.3, "largest_move_of_a_slab_atom_Å": 0.75, "wavenumbers_cm-1": "69 165 244 275 311 358 371 411 444 542 585 664 703 1051 1157 1302 1802 3014", "structure_Å": "C1 0.00 0.00 1.08; C2 0.61 0.85 1.83; C3 1.16 2.03 2.26; H4 1.15 2.31 3.33; C5 1.55 2.92 1.26; C6 -0.44 2.99 -0.18; Al(s) 1.58 0.12 -0.61; Cu(s) -0.42 -1.43 -0.19; Al(s) -1.32 1.26 0.01; Cu(s) 2.69 2.42 -0.27; Al(s) 0.96 4.44 0.19; Al(s) 0.51 2.52 -1.86; Al(s) -1.81 4.35 -0.39"}}, "doubts": ["Some of these results are doubtful; see the notes after them."], "notes_on_the_results": {"doubts": ["C* moves an atom of the slab by 0.9 Å, so it doesn't simply lie on the face as that was cut.", "On a rigid slab the saddle has no imaginary mode, so its lowest one is left out of the rates."]}, "run_times": ["a search for a fragment's poses with the learned potential PET-MAD (78 atoms): 479 s on 16 vCPUs (AMD EPYC).", "a search for a step's saddles with the learned potential PET-MAD (78 atoms): 480 s on 16 vCPUs (AMD EPYC).", "rev-vdW-DF2 search for a saddle and its ends in our DFT code, with the learned potential PET-MAD choosing the steps (78 atoms): 495 s on 16 vCPUs (AMD EPYC).", "rev-vdW-DF2 relaxation of a slab in our DFT code (72 atoms): 53 s on 16 vCPUs (Intel Xeon).", "rev-vdW-DF2 single point on a slab in our DFT code, with a search for lower electronic states, 3 runs (72 to 78 atoms): 18 to 564 s each on 16 vCPUs (AMD EPYC, Intel Xeon).", "r²SCAN+rVV10 single point on a slab in our DFT code, with a search for lower electronic states, 2 runs (72 to 78 atoms): 128 to 152 s each on 16 vCPUs (AMD EPYC, Intel Xeon).", "optB88-vdW single point on a slab in our DFT code, with a search for lower electronic states, 2 runs (72 to 78 atoms): 28 to 60 s each on 16 vCPUs (AMD EPYC, Intel Xeon).", "RPBE single point on a slab in our DFT code, with a search for lower electronic states, 2 runs (72 to 78 atoms): 21 to 34 s each on 16 vCPUs (AMD EPYC).", "searches for saddles and their ends with a learned potential, and not DFT (78 atoms): 31 s on one shared H100.", "rev-vdW-DF2 force constants of an adsorbate by finite differences in our DFT code (78 atoms): 431 s on 16 vCPUs (AMD EPYC)."]}